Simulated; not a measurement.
{"formula": "WN2", "space_group": "Fd-3m", "property": "point defect", "of": {"defect": "Ta on W's site"}, "method": {"name": "HSE06 supercell at one k-point, with the atoms held where r²SCAN left them after a search in PBEsol, and corrected for its size", "program": "VASP 6.6.1, with our DFT code for the band gap and the permittivities, our DFT code for the step to the valence-band top, and pydefect 0.10.1 for the correction", "known_error": "Only two deep acceptors' levels were checked, which were 0.06 and 0.13 eV deeper than measured. Any check of this hybrid's levels against measurement, here or in the notes, used r²SCAN's step from the supercell's highest filled level to the valence-band top. None was repeated with the hybrid's own step, which is used here. That step is calculated in our DFT code, and is taken to be the same in VASP."}, "notes": ["Charges from +1 to −1 were calculated, in a supercell of 48 atoms whose images lie 12.0 Å apart. There, at one mean-value k-point, away from Γ, VASP relaxed ten defect structures with PBEsol, and then, with r²SCAN, the best at each charge that the defect held. A relaxation stops, often at its first step in the second functional, once it is predicted to gain under 4 meV more in the first or 8 meV in the second, and that gain is counted. One that runs out of steps may have up to 50 meV left. The size correction (after Kumagai and Oba) uses a static permittivity of 24.", "Where Ta has a partly filled d or f shell, its levels are less sure, since its structures and spins come from semilocal functionals, and a hybrid too can misplace such a shell.", "Only the nearest neighbours are listed, so longer bonds may be left out.", "Spin–orbit coupling is left out, though it is strong in the 5d shell of Ta, so any level or spin that involves that shell is less sure."], "caution": "The crystal's structure or ground state is in some doubt; see the notes after the results.", "values": {"host_band_gap_eV": 1.38, "stable_charges": [0, -1], "transition_levels": [{"charges": "0/-1", "above_valence_band_eV": 0.19, "below_conduction_band_eV": 1.19}]}, "structure": {"origin_choice": 2, "cell": {"a": 8.504}, "sites": [["W", "8a", 0.125, 0.125, 0.125], ["N", "16c", 0, 0, 0]], "relaxed_in": "r²SCAN", "starting_structure": "a calculated one from the Materials Project"}, "ground_state": {"method": "r²SCAN", "program": "our DFT code", "energy_above_hull_meV_per_atom": 166, "magnetic_order": "none"}, "notes_on_the_results": {"notes": ["VASP then ran HSE06 on two of the defect's structures and on the perfect cell, with the atoms held. Those are the states that were stable in r²SCAN or might become so, with any other spin that lay lowest in PBEsol but that neither of the two could hold, and the hybrid hasn't tested any other charge. The valence-band top is the perfect cell's highest level, moved by HSE06's own step from its k-point to the true top, and the gap of 1.4 eV is HSE06's by our DFT code. These values leave out spin–orbit coupling, which narrows the ground state's gap by 0.05 eV. The step from the perfect cell's highest filled level to the valence-band top is 0.23 eV, by two HSE06 runs in our DFT code on r²SCAN's structures: the perfect supercell at its one k-point, and the crystal's own cell on a k-mesh. Having only one k-point shifts that level, usually downwards through the exact exchange, and counting the step from it cancels that error.", "As the Fermi level rises through the gap, the defect's charge goes from 0 to −1. (0/−1) lies 0.19 eV above the valence-band top and 1.19 eV below the conduction-band bottom. No positive state was found to be stable in the gap.", "Counting from the valence-band top, the study from r²SCAN's energies, in the same gap, has (0/−1) at 0.40 eV. That study's figures are by VASP.", "At a charge of −1, it has 4 N at 1.91 Å, where W had 4 N at 1.84 Å. At a charge of 0, with one unpaired electron and 78% of the atoms' spin on four N and three W, it has 4 N at 1.90 to 1.93 Å, where W had 4 N at 1.84 Å.", "The remaining notes are on the crystal's structure and ground state.", "The crystal's relaxation moved far from the starting structure.", "The crystal's relaxation began in space group I-42d with 6 atoms in the primitive cell, and ended within 0.03 Å of the higher symmetry of space group Fd-3m.", "Another structure of this formula, one from the Materials Project in space group P6_3/mmc, lies 59 meV per atom below the crystal.", "At its size, the gap in r²SCAN is typically 20 to 40% too narrow, by our tests, and can be under half the real one."]}, "run_times": {"this_property": ["Our DFT code, r²SCAN single point (6 atoms, 6×6×6 k-mesh): 8 s on 4 vCPUs (AMD EPYC).", "Our DFT code, HSE06 single point with band energies (6 atoms, 5×5×5 k-mesh, bands at 1 k-point): 33 s on 16 vCPUs (AMD EPYC).", "Our DFT code, HSE06 single point (6 atoms, 5×5×5 k-mesh): 28 s on 16 vCPUs (AMD EPYC).", "Our DFT code, r²SCAN single point with band energies (6 atoms, 5×5×5 k-mesh, bands at 4 k-points): 5 s on 4 vCPUs (AMD EPYC).", "Our DFT code, r²SCAN DFPT Γ-point phonons, permittivity and Born charges with their ground state (6 atoms, 5×5×5 k-mesh, 8×8×8 k-mesh for the density and further k-points of its own for the field's response): 36 s on 16 vCPUs (AMD EPYC).", "pydefect, finite-size charge corrections, 12 runs: 2 to 3 s each on 4 vCPUs, summing to 27 s.", "Our DFT code, HSE06 single point of the perfect supercell for the step to the valence-band top (48 atoms, 1 k-point): 36 s on 16 vCPUs (Intel Xeon).", "Our DFT code, HSE06 single point with band edges for the step to the valence-band top (6 atoms, 150 k-points): 37 s on 16 vCPUs (Intel Xeon).", "Its runs, timed or not, include those on the perfect crystal, and the semilocal search for the defect's structures."]}}